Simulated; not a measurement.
{"what": "Modifying a surface, as before an etch: added N, on bare Si(100), with buckled dimers (p(2×2))", "coverage": "12 N atoms in the cell, which is 10.2 per nm², or 3/2 for each (1×1) cell of the unreconstructed face", "series": "The coverage changes, through 2, 4, 8, 12 and 16 in the cell.", "method": "Plane-wave PAW DFT in our DFT code, with a smooth cutoff centred on 570 eV, a Γ-centred 3×3 mesh, a dipole correction, and Gaussian smearing of 0.02 eV, extrapolated to zero. Slabs and gases were relaxed in r²SCAN+rVV10. RPBE, rev-vdW-DF2 and HSE06 are single points on the r²SCAN+rVV10 structures and lattice, and of those only rev-vdW-DF2 has dispersion. The cell keeps the untreated lattice, so a modified layer can be strained. Energies have no zero-point, thermal or spin–orbit terms, and none is a barrier. Each slab's energy had a search for lower electronic states, spin-polarised ones included (a lighter one in HSE06). Each gas is the lowest of a few shapes, in each functional's own lowest spin, which needn't be the measured ground state.", "starting_surface": "H₁₆Si₅₆, over 118.2 Å². The slab was cut from the bulk crystal, with 7 atomic layers and an H-capped back. The lowest 2 layers and their H are held. The p(2×2) buckling stands in for the real face's closely related c(4×2).", "search": "Basin hopping with short anneals, on the learned potentials PET-MAD-XS and PET-MAD-S (1.6), which have no spin, tried 12,720 structures, with the added atoms on the surface, in its bonds and beneath it. From the lowest, 400 more were tried on another learned potential. The lowest structures on like materials were also tried here, first on a learned potential. The structure shown was missed by this coverage's own search, and made from the lowest on a material with other elements of the same groups. The surface's own atoms could move, but none was added or lost. A structure didn't count if a molecule had come off, if two like added atoms had bonded, if one lay among the held atoms, or if it stood over 6 Å above the starting top. DFT calculated 21 of them and relaxed 9, with PET-MAD-S choosing the optimiser's steps. The lowest in this cell needn't be the real surface's form, nor one that it can reach.", "known_errors": "This kind's check against measurements passed for structures, and missed for energies and levels. In r²SCAN+rVV10, 25 bond lengths of adatoms on metals, Si and Ge were off by a mean 1.3% (0.03 Å), and the commonest site was right in all 30 layers, though for I on Ni(100) the lowest structure was a rebuilt one, and not the measured overlayer. It overbound H, O, Cl and I on metals by a mean 12% of the bond to the free atom (0.41 eV in 14 cases, against a mark of 8%), and by 28% in the four with a halogen. On those 14, rev-vdW-DF2 erred by 12% and RPBE by 5%. They take the lowest calculated coverage, which can be below the measured one. In r²SCAN+rVV10, eight changes of a work function, ionisation energy or electron affinity were off by a mean 38% (0.51 eV, against a mark of 25%), and 11 of 12 measured signs were right. The largest error was 87% (2.6 eV), for O on diamond, where the search found a rebuilt layer that the real surface needn't have. No binding energy was checked on a semiconductor. Against nine measured enthalpies of reactions among main-group gases, the bare electronic energies were off by a mean 2% (0.16 eV) in r²SCAN+rVV10, 8% in RPBE, 5% in rev-vdW-DF2 and 2% in HSE06. Against four of tungsten's fluorides, which also lack spin–orbit coupling, r²SCAN+rVV10 overbound by a mean 7% (0.9 eV). Removal energies haven't been checked against measurements, and aren't etch rates. They can jump by several eV between coverages, with how well the hole heals. Of about 1,600 whose remaining atoms another calculation also reached, a fifth were over 10% lower with the rest in its lowest known form. RPBE's removal energies can be far below the others'. In one test each on Si, TiN and HfO₂, relaxing the slabs in RPBE at its own volume raised them by 1, 5 and 19% (up to 0.65 eV), which closed under a fifth of that difference. A second search, twice as hard and from another seed, ended over 0.05 eV a cell above or below the first in 3 of 78 plain overlayers, and in 33 of 76 rebuilt layers. Those 33 differed by a median 3% of the mean reaction energy (0.04 eV), and four by over 10%. On the same structures and one k-point, VASP differed from our DFT code by a mean 0.7% in both 173 reaction energies (0.01 eV) and 100 removal energies (0.03 eV). Lower structures can still have been missed. A rebuilt layer's shift of levels depends on the structure that its search ended in, which all the methods share. In 76 such layers a second search moved it by a mean 22% (0.24 eV) in r²SCAN+rVV10, and by up to 2 eV, with a change of sign. It moved 78 plain overlayers' shifts by a mean 4%, and seven of those by 0.05 to 0.5 eV.", "lowest_structure_in_r²SCAN+rVV10": "Back bonds broken in the cell: 22. Added atoms that lie beneath a neighbour: 10. Atoms other than H, N, O, S and halogens that lie over 1.2 Å from the starting places that they best match: 9 Si (up to 3.7 Å; 1 lifted by over 1.5 Å, and at most 1.9). With so many moved, another matching of the atoms could give far fewer broken and new bonds. New bonds among the surface's own atoms: 5 Si–Si.", "reaction_energies_eV (negative is downhill)": [{"reaction": "1/2 N₂(g) → N(surface)", "mean_from_the_starting_surface": {"r²SCAN+rVV10": -1.58, "RPBE": -0.97, "rev-vdW-DF2": -1.43, "HSE06": -1.39}, "methods_on_its_sign": "they agree", "mean_from_8_to_12_in_the_cell": {"r²SCAN+rVV10": -1.89, "RPBE": -1.27, "rev-vdW-DF2": -1.68, "HSE06": -1.75}}, {"reaction": "N(g) → N(surface)", "mean_from_the_starting_surface": {"r²SCAN+rVV10": -6.37, "RPBE": -6.03, "rev-vdW-DF2": -6.58, "HSE06": -6.29}, "methods_on_its_sign": "they agree"}, {"reaction": "NH₃(g) → N(surface) + 3/2 H₂(g)", "mean_from_the_starting_surface": {"r²SCAN+rVV10": -0.58, "RPBE": -0.17, "rev-vdW-DF2": -0.58, "HSE06": -0.28}, "methods_on_its_sign": "they agree"}], "taking_off_an_atom": {"about": "The energy to take one atom of the surface into the gas, alone or with ligands from within 5 Å. PET-MAD-S ranked up to 12 unlike atoms that have enough within that reach, mostly with only their own and the nearest others, and DFT relaxed what the easiest of those left behind. That had no further search, so each value is an upper bound on its reaction's energy in this cell. A lone atom was taken from a modified site. Bonds and moves are net changes, since a like atom can drop into the hole. Only these products were tried.", "from_this_surface": [{"leaves_as": "Si(g)", "its_unpaired_electrons_in_r²SCAN+rVV10": 2, "energy_eV": {"r²SCAN+rVV10": 6.3, "RPBE": 5.54, "rev-vdW-DF2": 6.24, "HSE06": 6.32}, "methods_on_the_sign": "they agree", "bonds_cut": {"Si–N": 2}, "atoms_tried": 12, "largest_move_of_the_rest_Å": 0.86, "with_the_rest_in_its_lowest_known_form": {"about": "Another calculation reached a lower structure of the remaining atoms, by taking Si off the surface with added N (12 in the cell), in another structure of that surface. Getting there from this one may take several hops, which weren't calculated.", "energy_eV": {"r²SCAN+rVV10": 4.03, "RPBE": 3.49, "rev-vdW-DF2": 4.42, "HSE06": 3.96}}}], "from_the_starting_surface": [{"leaves_as": "Si(g)", "its_unpaired_electrons_in_r²SCAN+rVV10": 2, "energy_eV": {"r²SCAN+rVV10": 6.2, "RPBE": 5.56, "rev-vdW-DF2": 5.83, "HSE06": 6.2}, "methods_on_the_sign": "they agree", "bonds_cut": {"Si–Si": 3}, "atoms_tried": 4, "largest_move_of_the_rest_Å": 0.83}]}, "the_modified_layer": {"about": "All in r²SCAN+rVV10, as means over each group. For the surface's own atoms, two numbers are the values before and after the modification. Bonds are judged by distance. A back bond joins two of the starting surface's atoms, other than H and terminal groups, and counts as broken once it's 25% longer or another atom has gone into it. ICOHP (more negative for a stronger covalent bond, and not a bond energy) and the bond order ICOBI come from our DFT code's own, still provisional projection, and compare only between bonds of the same elements. Bader's charges are left out where their basins are in doubt. Löwdin's depend on the projection, and show only trends.", "added_atoms": [{"atoms": "10 N, bonded to 3 Si, with at least one of those over 0.6 Å above it", "height_over_those_Å": 0.09, "Bader_charge_e": -2.35, "Löwdin_charge_e": -0.94, "N–Si": {"length_Å": 1.76, "range_Å": [1.71, 1.83], "ICOHP_eV": -7.47, "ICOBI": 0.82}}, {"atoms": "2 N, bonded to 3 Si", "height_over_those_Å": 0.46, "Bader_charge_e": -2.35, "Löwdin_charge_e": -0.95, "N–Si": {"length_Å": 1.772, "range_Å": [1.73, 1.82], "ICOHP_eV": -7.45, "ICOBI": 0.82}}], "lowest_and_highest_added_atom_over_the_starting_top_Å": [-2.06, 0.96], "mean_distance_to_the_nearest_like_added_atom_Å": {"N": 2.56}, "the_surface's_atoms": [{"atoms": "4 Si, bonded to 1 N of the added atoms", "rise_Å": -0.04, "Bader_charge_e": [0.01, null], "change_of_Löwdin_charge_e": 0.36, "back_bonds_an_atom": {"before": 4.0, "kept": 2.8, "broken": 1.2, "new": {"Si": 0.5}}, "kept_back_bonds": {"to": "Si", "length_Å": [2.37, 2.409], "ICOHP_eV": [-5.27, -5.04], "ICOBI": [0.885, 0.815]}}, {"atoms": "7 Si, bonded to 2 N of the added atoms", "rise_Å": 0.45, "Bader_charge_e": [0.08, 1.56], "change_of_Löwdin_charge_e": 0.81, "back_bonds_an_atom": {"before": 3.4, "kept": 0.9, "broken": 2.6, "new": {"Si": 0.6}}, "kept_back_bonds": {"to": "Si", "length_Å": [2.359, 2.424], "ICOHP_eV": [-5.38, -4.91], "ICOBI": [0.893, 0.768]}}, {"atoms": "1 lifted Si, bonded to 2 N of the added atoms", "rise_Å": 1.95, "Bader_charge_e": [-0.35, 1.58], "change_of_Löwdin_charge_e": 0.51, "back_bonds_an_atom": {"before": 3.0, "kept": 0.0, "broken": 3.0}}, {"atoms": "4 Si, bonded to 3 N of the added atoms", "rise_Å": 0.16, "Bader_charge_e": [-0.09, 2.31], "change_of_Löwdin_charge_e": 1.08, "back_bonds_an_atom": {"before": 3.2, "kept": 0.5, "broken": 2.8, "new": {"Si": 0.5}}, "kept_back_bonds": {"to": "Si", "length_Å": [2.358, 2.352], "ICOHP_eV": [-5.59, -5.62], "ICOBI": [0.932, 0.839]}}, {"atoms": "1 Si, bonded to 4 N of the added atoms", "rise_Å": 1.25, "Bader_charge_e": [0.02, 3.18], "change_of_Löwdin_charge_e": 1.47, "back_bonds_an_atom": {"before": 4.0, "kept": 0.0, "broken": 4.0}}], "broken_back_bonds_in_the_cell": 22}, "levels_eV": {"about": "The edges are the highest filled and lowest empty levels on the mesh, from the vacuum over the top face. The whole slab's are often states of its untreated back, so the upper half's take only levels with a third or more of their weight above about the starting slab's middle, and can jump by 1 eV or more as a level crosses that share. They are a thin slab's, which may be surface states, and aren't the bulk's ionisation energy or electron affinity.", "edges": {"r²SCAN+rVV10": {"before": {"whole_slab": [-5.34, -4.99], "upper_half": [-5.34, -4.99]}, "after": {"whole_slab": [-4.91, -4.01], "upper_half": [-4.91, -4.01]}}, "HSE06": {"before": {"whole_slab": [-5.5, -4.79], "upper_half": [-5.5, -4.79]}, "after": {"whole_slab": [-5.06, -3.74], "upper_half": [-5.06, -3.74]}}}, "rise_of_the_vacuum_level_over_the_held_atoms'_potential": {"r²SCAN+rVV10": -0.32, "RPBE": -0.3, "rev-vdW-DF2": -0.27, "HSE06": -0.36}}, "other_structures": {"others_that_r²SCAN+rVV10_relaxed_to_within_0.01_to_0.2_eV_a_cell": 2, "some_with_other_sites_or_bonds (which needn't be the next lowest)": [{"r²SCAN+rVV10_energy_above_this_one_eV_a_cell": 0.15, "added_atoms": "8 N bonded to 3 Si, with at least one of those over 0.6 Å above it; 4 N bonded to 3 Si. Broken bonds of the surface's own: 21. New ones: 5."}]}, "structure": {"about": "Relaxed in r²SCAN+rVV10, in Cartesian Å, and without its 40 deepest atoms.", "cell": [[10.872, 0.0, 0.0], [0.0, 10.872, 0.0], [0.0, 0.0, 29.0]], "added": ["N 9.74 5.09 12.18", "N 7.44 7.15 11.96", "N 5.67 1.64 11.73", "N 6.07 9.89 11.50", "N 1.41 4.61 11.44", "N 5.16 7.11 10.99", "N 7.96 4.88 10.49", "N 10.18 2.81 10.48", "N 8.08 0.79 10.47", "N 7.24 8.89 9.59", "N 2.18 3.38 9.49", "N 4.32 1.74 9.16"], "others": ["Si 0.55 5.44 12.71", "Si 5.08 0.06 12.44", "Si 6.02 6.03 12.10", "Si 9.00 3.77 11.34", "Si 7.28 2.08 11.27", "Si 8.75 6.28 11.24", "Si 6.48 8.25 11.02", "Si 3.01 4.40 10.67", "Si 4.88 2.70 10.54", "Si 0.91 9.06 10.06", "Si 6.82 10.50 10.02", "Si 0.63 3.90 10.02", "Si 4.00 6.50 9.81", "Si 10.05 7.37 9.62", "Si 6.82 4.01 9.50", "Si 9.45 1.47 9.50", "Si 2.60 8.09 8.61", "Si 0.02 10.72 8.53", "Si 5.28 0.41 8.44", "Si 10.79 5.49 8.42", "Si 8.24 8.14 8.37", "Si 2.98 2.51 8.26", "Si 5.38 5.40 8.24", "Si 8.14 2.72 8.03", "Si 4.03 9.53 7.25", "Si 1.37 1.24 7.09", "Si 1.42 6.74 7.07", "Si 6.84 6.81 7.01", "Si 9.49 9.58 7.01", "Si 9.53 4.18 6.92", "Si 4.07 4.04 6.87", "Si 6.73 1.34 6.84"]}, "run_times": ["r²SCAN+rVV10 relaxation of the starting surface in our DFT code, with other functionals' single points (72 atoms): 426 s on 16 vCPUs (AMD EPYC).", "r²SCAN+rVV10 relaxations of a gas in our DFT code, with other functionals' single points, 5 runs (1 to 4 atoms): 29 to 470 s each on 8 vCPUs (AMD EPYC, Intel Xeon).", "r²SCAN+rVV10 relaxations with the treatment undone, in our DFT code (72 atoms): 233 s on 16 vCPUs (AMD EPYC 9755).", "r²SCAN+rVV10 relaxations of the surfaces that products leave behind, in our DFT code, with other functionals' single points, 2 runs (71 to 83 atoms): 1,084 to 2,212 s each on 16 vCPUs (AMD EPYC, AMD EPYC 9755).", "HSE06 single points in our DFT code, from r²SCAN+rVV10's states (71 atoms): 52 s on one H200.", "basin hopping on the learned potentials PET-MAD-XS and PET-MAD-S (1.6), 2 runs (84 atoms): 1,820 to 1,950 s each on 16 vCPUs (AMD EPYC, Intel Xeon).", "random changes to structures, with no calculation, 2 runs: 5 to 7 s each on 4 vCPUs (AMD EPYC).", "relaxations with a learned potential, and not DFT, 3 runs (84 atoms): 1 to 19 s each on one shared H100.", "r²SCAN+rVV10 relaxations of a coverage's candidates in our DFT code, with other functionals' single points, 2 runs (84 atoms): 894 to 2,107 s each on 16 vCPUs (AMD EPYC, AMD EPYC 9755).", "HSE06 single points in our DFT code, from r²SCAN+rVV10's states (84 atoms): 68 s on one H100."]}